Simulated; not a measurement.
{"formula": "LiI", "space_group": "Fm-3m", "property": "relaxed structure and ground state", "method": {"name": "optB86b-vdW", "program": "VASP 6.6.1", "in_general": "The crystal is relaxed with density functional theory in VASP, a plane-wave PAW code, using optB86b-vdW, a nonlocal van der Waals functional, with spin. DFT starts from a learned potential's guess (PET-MAD or PET-OMat) where that lies near the starting structure, and from the starting structure too where the guess goes far. A few collinear magnetic orders are tried wherever a moment survives, and the relaxation keeps the starting symmetry unless such an order lowers it. All this is at 0 K, for perfectly ordered crystals, without zero-point energy, spin–orbit coupling or a Hubbard U. VASP gives the energies, forces and stresses, and our own optimiser moves the atoms and the cell, with the stress corrected for the finite cutoff.", "caveats": ["Spin–orbit coupling, which is left out, may narrow this gap. In our tests on 207 iodides, pooled over methods from PBE and r²SCAN to hybrids and G₀W₀, it took 0.2 eV off the gap in the median, and up to 0.5."]}, "values": {"volume_Å3_per_atom": 26.42, "density_g_per_cm3": 4.21, "formation_energy_eV_per_atom": -1.252, "band_gap_eV": 4.4, "least_direct_gap_eV": 4.42, "magnetic_order": "none"}, "structure": {"cell": {"a": 5.957}, "sites": [["Li", "4a", 0, 0, 0], ["I", "4b", 0.5, 0.5, 0.5]], "relaxed_in": "optB86b-vdW", "starting_structure": "a measured one from the Crystallography Open Database", "before_relaxation": {"space_group": "Fm-3m", "cell": {"a": 6}, "sites": [["Li", "4a", 0, 0, 0], ["I", "4b", 0.5, 0.5, 0.5]]}}, "measured": ["Measured at an unlisted temperature: a = 6.000 Å (Wyckoff, Crystal Structures, volume 1, 1963; COD 9008669). The relaxed volume is 2.1% smaller."], "notes_on_the_results": {"notes": ["Relaxed LiI: space group Fm-3m, 2 atoms in the primitive cell, 26.42 Å³ per atom, 4.21 g/cm³", "Neighbours: Li has 6 I at 2.98 Å [LiI₆ octahedron]. I has 6 Li at 2.98 Å.", "Formation energy: −1.252 eV per atom, from bcc Li (space group Im-3m) and solid I₂ (space group Cmce).", "Magnetism: no moments survive from a start with parallel spins.", "Band gap (optB86b-vdW): 4.40 eV, indirect, from a point near k = (0.17, 0.17, 0) to X. The least direct gap is 4.42 eV, at Γ. Spin–orbit coupling, which is left out, may narrow this gap. In our tests on 207 iodides, pooled over methods from PBE and r²SCAN to hybrids and G₀W₀, it took 0.2 eV off the gap in the median, and up to 0.5. Here k is in the reciprocal axes of the conventional cell."]}, "run_times": {"this_calculation": ["VASP, optB86b-vdW single point, 2 runs (2 atoms): 9 s (5×5×5 k-mesh, spin-polarised, light settings) and 12 s (7×7×7 k-mesh) on 16 vCPUs.", "The learned potential PET-OMat, finite-difference Hessian to precondition DFT's relaxation (2 atoms): 8 s on 4 vCPUs (Intel Xeon).", "VASP, optB86b-vdW relaxation (2 atoms, 5×5×5 k-mesh, 3 steps): 16 s on 16 vCPUs (AMD EPYC).", "VASP, optB86b-vdW single point with band energies (2 atoms, 6×6×6 k-mesh, bands at 60 k-points): 17 s on 16 vCPUs (AMD EPYC).", "Together these used 15 vCPU-minutes."]}}